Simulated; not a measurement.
{"series": "XPS lines: the dangling bonds of one stack, in a stack of SiO₂ on relaxed Si₀.₂₅Ge₀.₇₅(001)", "what_changes": "its site. The atom with the hole differs too, as each member says", "about": "These values are gathered from the members' own records, and the series may have further members that aren't given here. A pair of members is compared in the methods that have both. The methods disagree on it if two put it in opposite orders, each by more than any stated margin, and it's otherwise too close to tell if one is within that margin. Signs are counted likewise. A percentage is null where the mean size is within the margin. Agreement between methods doesn't show that they're right.", "quantities": [{"quantity": "the change that the defect makes in an atom's Ge 2p binding energy, in eV, with the defect in charge −1", "methods_and_checks": ["XPS binding energies by ΔSCF in VASP 6.6.1, with plane waves to 420 eV and PAW potentials, in the screened hybrid HSE06, the meta-GGA r²SCAN and the GGA PBEsol, each self-consistent. A binding energy is the total energy with one core electron taken from one atom, less the ground state's, with the atoms held. The valence electrons relax about the hole. The hole is spherical and has no spin, and the other core electrons are frozen, so there are no multiplets, spin–orbit splittings, satellites or widths. The structures were relaxed beforehand in our DFT code's HSE06. The runs have the one k-point (¼, ¼, ¼). The electron leaves the cell, and the hole's periodic images are removed by this study's own solution of Komsa and Pasquarello's model, with the layers' calculated optical permittivities. That leaves a lone hole at its nearest interface, with the thick layer on each side going on for ever, and with any layer of under 8.5 Å between them as it is. No layer has free carriers. The defect has the lowest form that a search found near its site, from starts that were built by rule or proposed by learned potentials. It's named as it was built, and its bonds show what it became. Only a few of the added and near atoms have a hole. Most near ones were picked for a bond to an added atom or for the largest change of their potential in our DFT code, so they aren't typical. Each charge has the spin that a search for lower electronic states found in our DFT code, and keeps it with the hole. Of the charges that stayed at the defect, those given are up to three that HSE06 has lowest as the Fermi level crosses the gap of Si₀.₂₅Ge₀.₇₅, with the one at its top, and the neutral one of a bare O vacancy. None under −4 was tried, and those over +4 only for some impurities and added protons. The defect's own images are removed by that model too, with static permittivities, and its cell is lined up with the clean stack at the far atoms. Each binding energy is calculated as a difference from the same line in a gas. A shift uses no measured value. The valence edge of Si₀.₂₅Ge₀.₇₅ is its bulk's, at the layer's middle in the clean stack, in each functional's own bands, and a crystal's includes spin–orbit coupling. Its distance from this cell's last filled level is our DFT code's, with r²SCAN's for PBEsol. A measurement from the Fermi level is higher by that level's height over the edge. Against measurements, this study's HSE06 values (r²SCAN's at metals) were off on average by 0.32 eV (28.4%) in 55 shifts of atoms at interfaces or defects (with the right sign in 50 of the 51 of 0.3 eV or more), 0.33 eV (12.1%) in 16 shifts between layers (with the right sign in 16 of the 16 of 0.3 eV or more) and 0.42 eV (42% of a typical shift of 1 eV) in 38 lines counted from another element's or from a metal's Fermi level. Our marks are 25% with nine right signs in ten for each of the first two groups, and 0.5 eV for the third. By those, the first misses. Without GeO₂'s values, whose miss led us to change Ge's PAW file, the first group was 0.29 eV (26.6%) off, and the first misses. 49 more measured values have no calculated one. A measured peak's assignment to a bonding is itself often inferred, and some were measured on another shell, as Ga's and Ge's 3d. Of the shifts in the first two groups, Ge's 5 were 0.70 eV (39%) off, too small. As a test of the frozen core, HSE06's shifts between gas molecules were set against all-electron ΔSCF in PySCF: Ge 2p was, on average over 4 shifts, 0.04 eV (1%) too large. Each value is one atom's, in one small model, and atoms of one bonding differ by a few tenths of an eV in a glass. The core is frozen but for the hole."], "members": [{"member": "a dangling bond on Ge, backed by two Ge and one Si (built at H109), 0.3 Å into the Si₀.₂₅Ge₀.₇₅ from interface 2: Ge3, 0.0 Å from the defect's centre, with bonds to two Ge and one Si", "HSE06": -1.41, "r²SCAN": -1.39, "PBEsol": -1.21}, {"member": "a dangling bond on Ge, backed by two Ge and one Si (built at H112), 0.1 Å into the Si₀.₂₅Ge₀.₇₅ from interface 2: Ge5, 0.0 Å from the defect's centre, with bonds to two Ge and one Si", "HSE06": -1.38, "r²SCAN": -1.37, "PBEsol": -1.18}, {"member": "a dangling bond on Ge, backed by two Si and one Ge (built at H106), 0.7 Å into the Si₀.₂₅Ge₀.₇₅ from interface 1: Ge102, 0.0 Å from the defect's centre, with bonds to two Si and one Ge", "HSE06": -1.42, "r²SCAN": -1.4, "PBEsol": -1.22}, {"member": "a dangling bond on Ge, backed by two Si and one Ge (built at H107), 0.9 Å into the Si₀.₂₅Ge₀.₇₅ from interface 1: Ge100, 0.0 Å from the defect's centre, with bonds to two Si and one Ge", "HSE06": -1.28, "r²SCAN": -1.27, "PBEsol": -1.07}], "agreement": {"margin": 0.1, "all methods": {"on_each_member's_sign": {"agree": 4, "disagree": 0}, "on_each_pair's_order": {"agree": 2, "disagree": 0, "too_close_to_tell": 4}}, "r²SCAN against HSE06": {"on_each_member's_sign": {"agree": 4, "disagree": 0}, "on_each_pair's_order": {"agree": 2, "disagree": 0, "too_close_to_tell": 4}, "mean_difference": 0.015, "mean_absolute_difference_as_percent_of_the_mean_size": 1.1, "mean_absolute_difference_in_changes_between_members_as_percent_of_their_mean_size": null}, "PBEsol against HSE06": {"on_each_member's_sign": {"agree": 4, "disagree": 0}, "on_each_pair's_order": {"agree": 2, "disagree": 0, "too_close_to_tell": 4}, "mean_difference": 0.202, "mean_absolute_difference_as_percent_of_the_mean_size": 14.8, "mean_absolute_difference_in_changes_between_members_as_percent_of_their_mean_size": null}}}, {"quantity": "the change that the defect makes in an atom's O 1s binding energy, in eV, with the defect in charge −1", "methods_and_checks": ["XPS binding energies by ΔSCF in VASP 6.6.1, with plane waves to 420 eV and PAW potentials, in the screened hybrid HSE06, the meta-GGA r²SCAN and the GGA PBEsol, each self-consistent. A binding energy is the total energy with one core electron taken from one atom, less the ground state's, with the atoms held. The valence electrons relax about the hole. The hole is spherical and has no spin, and the other core electrons are frozen, so there are no multiplets, spin–orbit splittings, satellites or widths. The structures were relaxed beforehand in our DFT code's HSE06. The runs have the one k-point (¼, ¼, ¼). The electron leaves the cell, and the hole's periodic images are removed by this study's own solution of Komsa and Pasquarello's model, with the layers' calculated optical permittivities. That leaves a lone hole at its nearest interface, with the thick layer on each side going on for ever, and with any layer of under 8.5 Å between them as it is. No layer has free carriers. The defect has the lowest form that a search found near its site, from starts that were built by rule or proposed by learned potentials. It's named as it was built, and its bonds show what it became. Only a few of the added and near atoms have a hole. Most near ones were picked for a bond to an added atom or for the largest change of their potential in our DFT code, so they aren't typical. Each charge has the spin that a search for lower electronic states found in our DFT code, and keeps it with the hole. Of the charges that stayed at the defect, those given are up to three that HSE06 has lowest as the Fermi level crosses the gap of Si₀.₂₅Ge₀.₇₅, with the one at its top, and the neutral one of a bare O vacancy. None under −4 was tried, and those over +4 only for some impurities and added protons. The defect's own images are removed by that model too, with static permittivities, and its cell is lined up with the clean stack at the far atoms. Each binding energy is calculated as a difference from the same line in a gas, and put on an absolute scale by the measured O 1s at 539.9 eV in H₂O (as given in Huang, J. Chem. Theory Comput., 20, 7990, 2024). A shift uses no measured value. The valence edge of Si₀.₂₅Ge₀.₇₅ is its bulk's, at the layer's middle in the clean stack, in each functional's own bands, and a crystal's includes spin–orbit coupling. Its distance from this cell's last filled level is our DFT code's, with r²SCAN's for PBEsol. A measurement from the Fermi level is higher by that level's height over the edge. Against measurements, this study's HSE06 values (r²SCAN's at metals) were off on average by 0.32 eV (28.4%) in 55 shifts of atoms at interfaces or defects (with the right sign in 50 of the 51 of 0.3 eV or more), 0.33 eV (12.1%) in 16 shifts between layers (with the right sign in 16 of the 16 of 0.3 eV or more) and 0.42 eV (42% of a typical shift of 1 eV) in 38 lines counted from another element's or from a metal's Fermi level. Our marks are 25% with nine right signs in ten for each of the first two groups, and 0.5 eV for the third. By those, the first misses. Without GeO₂'s values, whose miss led us to change Ge's PAW file, the first group was 0.29 eV (26.6%) off, and the first misses. 49 more measured values have no calculated one. A measured peak's assignment to a bonding is itself often inferred, and some were measured on another shell, as Ga's and Ge's 3d. Of the shifts in the first two groups, O's 12 were 0.50 eV (32.1%) off. As a test of the frozen core, HSE06's shifts between gas molecules were set against all-electron ΔSCF in PySCF: O 1s was, on average over 15 shifts, 0.02 eV (1%) off. Each value is one atom's, in one small model, and atoms of one bonding differ by a few tenths of an eV in a glass. The core is frozen but for the hole."], "members": [{"member": "a dangling bond on Ge, backed by two Ge and one Si (built at H109), 0.3 Å into the Si₀.₂₅Ge₀.₇₅ from interface 2: O172, 3.4 Å from the defect's centre, with bonds to two Si", "HSE06": -0.75, "r²SCAN": -0.73, "PBEsol": -0.65}, {"member": "a dangling bond on Ge, backed by two Ge and one Si (built at H112), 0.1 Å into the Si₀.₂₅Ge₀.₇₅ from interface 2: O191, 3.4 Å from the defect's centre, with bonds to two Si", "HSE06": -0.76, "r²SCAN": -0.72, "PBEsol": -0.65}, {"member": "a dangling bond on Ge, backed by two Si and one Ge (built at H106), 0.7 Å into the Si₀.₂₅Ge₀.₇₅ from interface 1: O209, 3.4 Å from the defect's centre, with bonds to two Si", "HSE06": -0.74, "r²SCAN": -0.7, "PBEsol": -0.64}, {"member": "a dangling bond on Ge, backed by two Si and one Ge (built at H107), 0.9 Å into the Si₀.₂₅Ge₀.₇₅ from interface 1: O195, 3.1 Å from the defect's centre, with bonds to two Si", "HSE06": -0.57, "r²SCAN": -0.55, "PBEsol": -0.47}], "agreement": {"margin": 0.1, "all methods": {"on_each_member's_sign": {"agree": 4, "disagree": 0}, "on_each_pair's_order": {"agree": 3, "disagree": 0, "too_close_to_tell": 3}}, "r²SCAN against HSE06": {"on_each_member's_sign": {"agree": 4, "disagree": 0}, "on_each_pair's_order": {"agree": 3, "disagree": 0, "too_close_to_tell": 3}, "mean_difference": 0.03, "mean_absolute_difference_as_percent_of_the_mean_size": 4.3, "mean_absolute_difference_in_changes_between_members_as_percent_of_their_mean_size": null}, "PBEsol against HSE06": {"on_each_member's_sign": {"agree": 4, "disagree": 0}, "on_each_pair's_order": {"agree": 3, "disagree": 0, "too_close_to_tell": 3}, "mean_difference": 0.102, "mean_absolute_difference_as_percent_of_the_mean_size": 14.5, "mean_absolute_difference_in_changes_between_members_as_percent_of_their_mean_size": null}}}, {"quantity": "the change that the defect makes in an atom's O 1s binding energy, in eV, with the defect in charge 0", "methods_and_checks": ["XPS binding energies by ΔSCF in VASP 6.6.1, with plane waves to 420 eV and PAW potentials, in the screened hybrid HSE06, the meta-GGA r²SCAN and the GGA PBEsol, each self-consistent. A binding energy is the total energy with one core electron taken from one atom, less the ground state's, with the atoms held. The valence electrons relax about the hole. The hole is spherical and has no spin, and the other core electrons are frozen, so there are no multiplets, spin–orbit splittings, satellites or widths. The structures were relaxed beforehand in our DFT code's HSE06. The runs have the one k-point (¼, ¼, ¼). The electron leaves the cell, and the hole's periodic images are removed by this study's own solution of Komsa and Pasquarello's model, with the layers' calculated optical permittivities. That leaves a lone hole at its nearest interface, with the thick layer on each side going on for ever, and with any layer of under 8.5 Å between them as it is. No layer has free carriers. The defect has the lowest form that a search found near its site, from starts that were built by rule or proposed by learned potentials. It's named as it was built, and its bonds show what it became. Only a few of the added and near atoms have a hole. Most near ones were picked for a bond to an added atom or for the largest change of their potential in our DFT code, so they aren't typical. Each charge has the spin that a search for lower electronic states found in our DFT code, and keeps it with the hole. Of the charges that stayed at the defect, those given are up to three that HSE06 has lowest as the Fermi level crosses the gap of Si₀.₂₅Ge₀.₇₅, with the one at its top, and the neutral one of a bare O vacancy. None under −4 was tried, and those over +4 only for some impurities and added protons. The defect's own images are removed by that model too, with static permittivities, and its cell is lined up with the clean stack at the far atoms. Each binding energy is calculated as a difference from the same line in a gas, and put on an absolute scale by the measured O 1s at 539.9 eV in H₂O (as given in Huang, J. Chem. Theory Comput., 20, 7990, 2024). A shift uses no measured value. The valence edge of Si₀.₂₅Ge₀.₇₅ is its bulk's, at the layer's middle in the clean stack, in each functional's own bands, and a crystal's includes spin–orbit coupling. Its distance from this cell's last filled level is our DFT code's, with r²SCAN's for PBEsol. A measurement from the Fermi level is higher by that level's height over the edge. Against measurements, this study's HSE06 values (r²SCAN's at metals) were off on average by 0.32 eV (28.4%) in 55 shifts of atoms at interfaces or defects (with the right sign in 50 of the 51 of 0.3 eV or more), 0.33 eV (12.1%) in 16 shifts between layers (with the right sign in 16 of the 16 of 0.3 eV or more) and 0.42 eV (42% of a typical shift of 1 eV) in 38 lines counted from another element's or from a metal's Fermi level. Our marks are 25% with nine right signs in ten for each of the first two groups, and 0.5 eV for the third. By those, the first misses. Without GeO₂'s values, whose miss led us to change Ge's PAW file, the first group was 0.29 eV (26.6%) off, and the first misses. 49 more measured values have no calculated one. A measured peak's assignment to a bonding is itself often inferred, and some were measured on another shell, as Ga's and Ge's 3d. Of the shifts in the first two groups, O's 12 were 0.50 eV (32.1%) off. As a test of the frozen core, HSE06's shifts between gas molecules were set against all-electron ΔSCF in PySCF: O 1s was, on average over 15 shifts, 0.02 eV (1%) off. Each value is one atom's, in one small model, and atoms of one bonding differ by a few tenths of an eV in a glass. The core is frozen but for the hole."], "members": [{"member": "a dangling bond on Ge, backed by two Ge and one Si (built at H109), 0.5 Å into the Si₀.₂₅Ge₀.₇₅ from interface 2: O172, 3.4 Å from the defect's centre, with bonds to two Si", "HSE06": -0.06, "r²SCAN": -0.08}, {"member": "a dangling bond on Ge, backed by two Ge and one Si (built at H112), 0.5 Å into the Si₀.₂₅Ge₀.₇₅ from interface 2: O191, 3.5 Å from the defect's centre, with bonds to two Si", "HSE06": -0.04, "r²SCAN": -0.05, "PBEsol": -0.06}, {"member": "a dangling bond on Ge, backed by two Si and one Ge (built at H106), 0.9 Å into the Si₀.₂₅Ge₀.₇₅ from interface 1: O209, 3.3 Å from the defect's centre, with bonds to two Si", "HSE06": -0.03, "r²SCAN": -0.05}, {"member": "a dangling bond on Ge, backed by two Si and one Ge (built at H107), 1.4 Å into the Si₀.₂₅Ge₀.₇₅ from interface 1: O195, 3.1 Å from the defect's centre, with bonds to two Si", "HSE06": -0.04, "r²SCAN": -0.05, "PBEsol": -0.05}], "agreement": {"margin": 0.1, "all methods": {"on_each_member's_sign": {"agree": 0, "disagree": 0, "too_close_to_tell": 4}, "on_each_pair's_order": {"agree": 0, "disagree": 0, "too_close_to_tell": 6}}, "r²SCAN against HSE06": {"on_each_member's_sign": {"agree": 0, "disagree": 0, "too_close_to_tell": 4}, "on_each_pair's_order": {"agree": 0, "disagree": 0, "too_close_to_tell": 6}, "mean_difference": -0.015, "mean_absolute_difference_as_percent_of_the_mean_size": null, "mean_absolute_difference_in_changes_between_members_as_percent_of_their_mean_size": null}, "PBEsol against HSE06": {"on_each_member's_sign": {"agree": 0, "disagree": 0, "too_close_to_tell": 2}, "on_each_pair's_order": {"agree": 0, "disagree": 0, "too_close_to_tell": 1}, "mean_difference": -0.015, "mean_absolute_difference_as_percent_of_the_mean_size": null, "mean_absolute_difference_in_changes_between_members_as_percent_of_their_mean_size": null}}}]}